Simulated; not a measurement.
{"formula": "CaRh4In8", "space_group": "I4/mmm", "property": "plasma frequency and Fermi velocity", "method": {"name": "r²SCAN", "program": "The DFT code and BoltzTraP2 26.3.1", "known_error": "In our tests on 28 metals, its plasma frequencies missed the measured ones by 13% in the median and were mostly too high, most of all in the magnets Fe and FeSn, at 1.7 and 2.6 times the measured."}, "notes": ["BoltzTraP2 interpolated the bands from 4284 irreducible k-points. The sums over the Fermi surface are at 300 K, without spin–orbit coupling. The plasma frequency is Drude's, unscreened. All electrons are taken to have one mean free path λ, which isn't calculated. Correlations that make electrons heavier are left out."], "structure": {"cell": {"a": 9.379, "c": 5.836}, "sites": [["Ca", "2a", 0, 0, 0], ["Rh", "8f", 0.25, 0.25, 0.25], ["In", "8i", 0.3323, 0, 0], ["In", "8j", 0.2758, 0.5, 0]], "relaxed_in": "r²SCAN", "starting_structure": "a calculated one from the Alexandria database"}, "values": {"plasma_frequency_eV": 4.03, "rms_fermi_velocity_1e5_m_per_s": 4.98, "resistivity_times_mean_free_path_1e-16_ohm_m2": 16.5, "lowest_plasma_frequency_eV": 3.34, "highest_plasma_frequency_eV": 4.34, "resistivity_times_mean_free_path_along_best_axis_1e-16_ohm_m2": 14.4, "resistivity_times_mean_free_path_along_worst_axis_1e-16_ohm_m2": 23.0}, "ground_state": {"method": "r²SCAN", "program": "dft", "energy_above_hull_meV_per_atom": 57, "magnetic_order": "none"}, "notes_on_the_results": {"notes": ["The plasma frequency is 4.34 eV in the ab plane and 3.34 along c, with a root mean square of 4.03. On their own k-mesh, these sums have 0.50 states per eV and atom at the Fermi level.", "The resistivity times λ is 14.4 × 10⁻¹⁶ Ω m² in the ab plane and 23.0 along c, with a harmonic mean of 16.5."]}, "run_times": {"this_property": ["r²SCAN single point with band energies (13 atoms, 180 k-points, bands at 42 k-points): 33 s on 4 vCPUs (Intel Xeon).", "r²SCAN single point with band energies, 13 runs (13 atoms, 180 k-points): from 13 s (bands at 94 k-points) to 3.1 min (bands at 1,428 k-points) on 16 vCPUs, summing to 13 min.", "BoltzTraP2, band interpolation and Boltzmann transport, 5 runs (13 atoms, 6 bands): from 4 s (42 irreducible k-points) to 20 s (1,503 irreducible k-points) on 4 vCPUs (Intel Xeon), summing to 41 s.", "BoltzTraP2, band interpolation and Boltzmann transport (13 atoms, 6 bands, 4,284 irreducible k-points): 96 s on 32 vCPUs (AMD EPYC).", "Together these used 4.3 vCPU-hours."]}}